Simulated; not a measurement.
{"formula": "KSnBrF2", "space_group": "P2_1/m", "property": "electric field gradients and quadrupole couplings", "method": {"name": "r²SCAN+rVV10", "program": "dft", "known_error": "In our tests on 74 crystals, 83 quadrupole couplings of various elements lay typically 10% from the measured ones, and within 25% four times in five, though small ones can be far off."}, "notes": ["The gradients are for atoms at rest. Vzz is the tensor's principal value of largest size. A coupling is the size of eQVzz/h, for the isotope's tabulated quadrupole moment Q (Stone, IAEA, INDC(NDS)-0833, 2021). A site's number counts its element's sites in the structure's order.", "Spin–orbit coupling is left out, which can move the gradients at and beside Sn. In our tests it moved some heavy elements' by next to nothing, and Bi's in Bi₂Se₃ by over half.", "The remaining notes are on the crystal's structure and ground state.", "The gap of a halide in r²SCAN+rVV10 is typically 25 to 35% too narrow, by our tests."], "structure": {"cell": {"a": 6.869, "b": 4.318, "c": 8.057, "beta": 99.53}, "sites": [["K", "2e", 0.1839, 0.25, 0.4082], ["Sn", "2e", 0.2016, 0.25, 0.9165], ["Br", "2e", 0.6192, 0.25, 0.3084], ["F", "2e", 0.9472, 0.25, 0.0663], ["F", "2e", 0.9967, 0.25, 0.701]], "relaxed_in": "r²SCAN+rVV10", "starting_structure": "a calculated one from the Alexandria database"}, "values": {"sites": {"K": {"Vzz_1e21_V_per_m2": 1.79, "asymmetry": 0.45, "isotope": "39K", "quadrupole_coupling_size_MHz": 2.61, "highest_NQR_line_MHz": 1.35}, "Sn": {"Vzz_1e21_V_per_m2": -21.8, "asymmetry": 0.23}, "Br": {"Vzz_1e21_V_per_m2": -4.71, "asymmetry": 0.44, "Vzz_axis": "at 88° to its shortest bond (to Sn)", "isotope": "79Br", "quadrupole_coupling_size_MHz": 35.1, "highest_NQR_line_MHz": 18.1}, "F1": {"Vzz_1e21_V_per_m2": -4.51, "asymmetry": 0.25}, "F2": {"Vzz_1e21_V_per_m2": 8.25, "asymmetry": 0.15}}}, "ground_state": {"method": "r²SCAN+rVV10", "program": "dft", "energy_above_hull_meV_per_atom": 19, "magnetic_order": "none"}, "notes_on_the_results": {"notes": ["By Löwdin's projections, Br's p orbital along the axis of Vzz holds 1.91 electrons, and the two across it 1.84 each on average. These counts move charge from anions to cations, so they compare only between sites with like neighbours, and to about 0.03 electron. In our tests an imbalance of under 0.2 electron followed the gradient poorly."]}, "run_times": {"this_property": ["r²SCAN+rVV10 single point with electric field gradients (10 atoms, 168 k-points): 8 s on 16 vCPUs (Intel Xeon).", "r²SCAN+rVV10 single point (10 atoms, 168 k-points): 14 s on 16 vCPUs (Intel Xeon).", "Together these used 5.9 vCPU-minutes."]}}